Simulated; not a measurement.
{"formula": "ZnP2S6", "space_group": "C2/c", "property": "relaxed structure and formation energy", "method": {"name": "r²SCAN", "program": "dft", "known_error": "On compounds other than oxides and halides in our tests, it missed measured formation enthalpies by 0.06 eV per atom and volumes by 1.6% on average. Its competing phases and elements may have used one too. Put on one zero, their energies agreed within 0.13 meV per atom in nine of ten, but about one magnetic run in fifty ended in another state."}, "notes": ["A learned potential took the relaxation's first steps, and DFT finished it. No distortion of lower symmetry was looked for, except any that an order of spins or orbitals brings, so the crystal may be unstable against one.", "The hull is built from a list of measured and predicted phases of these elements, in the same method. Most of those were relaxed by a learned potential and then loosely by DFT, which in a few left the potential's cell as it was.", "A label such as S1 counts that element's sites, in the structure's order.", "The formation energy is relative to hcp Zn, black P (measured enthalpies usually start from red P or else from white P, which lies higher) and orthorhombic S₈.", "Our list of phases has no other structure of this formula, so none was compared.", "The gap in r²SCAN is typically 20 to 30% too narrow, by our tests."], "structure": {"cell": {"a": 12.508, "b": 12.54, "c": 5.671, "beta": 116.63}, "sites": [["Zn", "4e", 0, 0.2132, 0.25], ["P", "8f", 0.219, 0.4152, 0.3005], ["S", "8f", 0.1067, 0.0864, 0.5923], ["S", "8f", 0.1299, 0.2854, 0.1034], ["S", "8f", 0.1515, 0.44, 0.5793]], "relaxed_in": "r²SCAN", "before_relaxation": {"source": "a calculated one from the Alexandria database", "space_group": "C2/c", "cell": {"a": 12.639, "b": 12.727, "c": 5.744, "beta": 116.88}, "sites": [["Zn", "4e", 0, 0.2148, 0.25], ["P", "8f", 0.2202, 0.4158, 0.3032], ["S", "8f", 0.1059, 0.0858, 0.5873], ["S", "8f", 0.1314, 0.2868, 0.1087], ["S", "8f", 0.1525, 0.4416, 0.5785]]}}, "values": {"formation_energy_eV_per_atom": -0.352, "energy_above_hull_meV_per_atom": 45, "cohesive_energy_eV_per_atom": 3.24, "band_gap_eV": 2.33, "gap_is_direct": true, "least_direct_gap_eV": 2.33, "density_g_per_cm3": 2.67, "volume_Å3_per_atom": 22.09, "magnetic_order": "none", "dimensions_of_bonding": 3, "is_polar": false, "nearest_neighbours_Å": {"P–S": 1.98, "Zn–S": 2.32}, "neighbours": {"Zn": "4 S (2 at 2.32 and 2 at 2.40 Å) [ZnS₄, with angles of 97, 101, 109 and 134°]", "P": "4 S at 1.98 to 2.15 Å", "S1": "1 P at 1.98 Å and 1 Zn at 2.40 Å (P–S–Zn 113°)", "S2": "1 P at 2.01 Å and 1 Zn at 2.32 Å (P–S–Zn 115°)", "S3": "2 P at 2.12 and 2.15 Å (112° apart)"}, "lowest_mixture_of_other_formulas": [{"formula": "Zn4(P2S6)3", "space_group": "C2/m", "share_of_atoms": 0.778, "formation_energy_eV_per_atom": -0.454, "structure_is_from": "the Materials Project"}, {"formula": "P2S7", "space_group": "P2_1/c", "share_of_atoms": 0.125, "formation_energy_eV_per_atom": -0.178, "structure_is_from": "the Materials Project"}, {"formula": "P4S10", "space_group": "P-1", "share_of_atoms": 0.097, "formation_energy_eV_per_atom": -0.221, "structure_is_from": "the Materials Project"}], "energy_above_that_mixture_meV_per_atom": 45}, "notes_on_the_results": {"notes": ["Through its 4 S, Zn shares corners with 4 P. Through its 4 S, P shares corners with 2 Zn and 2 P (P–S–P 112°).", "No moments survive from a start with parallel spins.", "The band gap is direct, at the zone-boundary point k = (0, 1, 0). Here k is in the reciprocal axes of the conventional cell."]}, "run_times": {"relaxation_and_ground_state": ["The learned potential PET-MAD, first guess at the structure, which DFT may not use (18 atoms): 11 s on 4 vCPUs (AMD EPYC).", "r²SCAN single point (18 atoms, 24 k-points, spin-polarised): 23 s on 4 vCPUs (AMD EPYC).", "r²SCAN single point (18 atoms, 90 k-points): 8 s on 16 vCPUs (AMD EPYC).", "r²SCAN relaxation (18 atoms, 24 k-points, 9 steps): 14 s on 16 vCPUs (AMD EPYC).", "r²SCAN single point with band energies (18 atoms, 24 k-points, bands at 66 k-points): 12 s on 16 vCPUs (AMD EPYC).", "r²SCAN single point with band energies, 2 runs (18 atoms, 24 k-points): 14 s (bands at 17 k-points) and 16 s (bands at 22 k-points) on 4 vCPUs (AMD EPYC).", "Together these used 13 vCPU-minutes."]}}